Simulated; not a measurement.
{"material": "amorphous P₀.₇Al₀.₃O₁.₈₉N₀.₂₁ on GaN", "family": "amorphous insulators on GaN and silicon carbide", "design": {"channel": "GaN", "host": "P", "guest": "Al", "share": 0.3, "nitrogen": 0.1}, "what": "one cell of amorphous P₀.₇Al₀.₃O₁.₈₉N₀.₂₁", "formula": "Al11N7O71P26", "method": "Quenched from the melt with the learned potential PET-MAD, which also gave the vibrations, and relaxed with its cell in r²SCAN (our DFT code). The gap with vibrations is from one snapshot, so its difference from the gap at rest is noisy. A gap is at Γ. It passes over one filled level for every 20 anions, and up to as many empty ones that are spread over fewer than ten atoms. The optical permittivity is from r²SCAN in VASP.", "check_against_measurements": {"summary": "Barriers for holes were compared with 18 photoemission values from three groups, mostly of simple oxides on GaN. A change of insulator within one group's values was 0.63 eV off, against 1.03 eV for predicting no change, but among the metal oxides alone it was hardly better than predicting no change. Barriers for electrons failed the same check (1.6 eV off, no better than no change), and oxynitrides, the interface's own dipole and the other properties are unchecked.", "properties": {"barrier for holes": {"bar": "missed, with an error in a change of 0.63 eV, where 0.5 was allowed and predicting no change gives 1.03", "least_change_taken_as_resolved": "0.65 eV"}}, "failed": {"barrier for electrons": "an error in a change of 1.63 eV, against a bar of 0.50 and 1.60 for predicting no change"}}, "known_limit": "Against 12 measured cases on GaN and SiC, ten of this method's conduction edges were within about 0.8 eV, as often high as low. MgO's was about 3 eV too low, and that of an oxide of Al and Ti 1.5 eV too high. So a change in the barrier for electrons between insulators was no better than predicting none.", "caveats": ["By our own rule, a cell is partly crystallised if its cations' strongest Bragg peak is over half a perfect crystal's. Glassy ones have 0.15 to 0.4 of it, and some lie between.", "The hybrid's gaps of these glasses can miss those of real films by about 2 eV either way. Silica's is 9.9 eV against a measured 8.9 (Afanas'ev and Stesmans, 2000), and MgO's barriers on GaN are 2.3 eV for holes and 0.1 for electrons, against a measured 1.2 and 2.8 (Supardan and colleagues, 2019)."], "quench_ps": 14.4, "partly_crystallised": false, "density_g_cm3": 2.101, "optical_permittivity_zz": 2.132, "gap_ev": {"r2scan": 4.842, "hse06": 5.982, "dielectric_dependent_pbe0": 8.992, "dielectric_dependent_pbe0_with_vibrations": 8.989}, "cations": {"Al": {"anions_around": 4.364, "median_bond_angstrom": 1.777}, "P": {"anions_around": 4.0, "median_bond_angstrom": 1.544}}, "largest_force_left_ev_angstrom": 0.013, "structure_from_learned_potential": {"lattice_angstrom": [[12.281, 0.0, 0.0], [0.0, 12.281, 0.0], [0.0, 0.0, 12.281]], "sites_fractional": [["Al", 0.1585, 0.1246, 0.4547], ["O", 0.3085, 0.6991, 0.6549], ["O", 0.0592, 0.4912, 0.1856], ["O", 0.732, 0.4452, 0.3197], ["O", 0.5667, 0.4903, 0.4257], ["O", 0.1125, 0.5583, 0.0049], ["Al", 0.1857, 0.7188, 0.3063], ["Al", 0.5575, 0.183, 0.2518], ["O", 0.8776, 0.1742, 0.361], ["P", 0.7088, 0.3349, 0.9227], ["O", 0.117, 0.0639, 0.7111], ["O", 0.2051, 0.2065, 0.3464], ["P", 0.2208, 0.0987, 0.7668], ["O", 0.6963, 0.3079, 0.6631], ["O", 0.1103, 0.8377, 0.3046], ["O", 0.8114, 0.5222, 0.524], ["O", 0.997, 0.7183, 0.8753], ["O", 0.7095, 0.0984, 0.7546], ["O", 0.8351, 0.1734, 0.5674], ["O", 0.2465, 0.714, 0.4554], ["P", 0.8371, 0.774, 0.355], ["Al", 0.9905, 0.0023, 0.7413], ["O", 0.1067, 0.7003, 0.6562], ["O", 0.9326, 0.9243, 0.6364], ["Al", 0.8331, 0.5208, 0.3814], ["P", 0.2127, 0.1862, 0.9363], ["O", 0.5548, 0.4632, 0.2222], ["N", 0.7984, 0.2648, 0.8413], ["O", 0.7425, 0.8783, 0.5717], ["O", 0.3354, 0.5248, 0.2859], ["O", 0.4067, 0.064, 0.5105], ["O", 0.7598, 0.3094, 0.0384], ["O", 0.0481, 0.255, 0.2268], ["O", 0.4306, 0.2411, 0.6245], ["P", 0.0686, 0.5991, 0.1126], ["P", 0.299, 0.6424, 0.5382], ["O", 0.9573, 0.4567, 0.3588], ["O", 0.1018, 0.5174, 0.7502], ["O", 0.8678, 0.0031, 0.4625], ["P", 0.5105, 0.5022, 0.1022], ["P", 0.7861, 0.3482, 0.737], ["O", 0.5937, 0.685, 0.4997], ["P", 0.5322, 0.0436, 0.4627], ["O", 0.9022, 0.0898, 0.8095], ["N", 0.7467, 0.4442, 0.8339], ["O", 0.9689, 0.8496, 0.0317], ["P", 0.2125, 0.7482, 0.7313], ["Al", 0.9578, 0.1439, 0.2411], ["O", 0.0218, 0.1405, 0.5003], ["O", 0.0208, 0.9156, 0.8482], ["Al", 0.3631, 0.2943, 0.1045], ["P", 0.8288, 0.55, 0.8407], ["P", 0.3607, 0.1515, 0.5921], ["P", 0.1349, 0.961, 0.2886], ["O", 0.2064, 0.5453, 0.5707], ["P", 0.8828, 0.5051, 0.6218], ["N", 0.4085, 0.5843, 0.5172], ["O", 0.5914, 0.3014, 0.3397], ["P", 0.9009, 0.1276, 0.4735], ["P", 0.8623, 0.8955, 0.5373], ["P", 0.1615, 0.2855, 0.2643], ["O", 0.1438, 0.6774, 0.1661], ["P", 0.512, 0.6075, 0.4477], ["O", 0.2376, 0.3161, 0.1744], ["O", 0.1463, 0.3954, 0.3382], ["O", 0.6711, 0.1629, 0.1578], ["O", 0.4527, 0.6146, 0.1385], ["O", 0.3258, 0.0757, 0.7022], ["O", 0.8342, 0.8357, 0.8768], ["N", 0.7517, 0.1051, 0.9663], ["N", 0.617, 0.1026, 0.5284], ["O", 0.317, 0.2313, 0.9825], ["O", 0.4927, 0.6548, 0.3307], ["O", 0.6301, 0.7989, 0.8959], ["O", 0.9998, 0.5455, 0.5785], ["O", 0.2115, 0.2222, 0.8046], ["P", 0.7616, 0.1739, 0.0745], ["O", 0.2038, 0.6791, 0.8327], ["O", 0.3231, 0.7292, 0.2524], ["P", 0.0672, 0.4905, 0.3136], ["O", 0.9383, 0.5231, 0.8849], ["O", 0.8712, 0.1607, 0.13], ["O", 0.5341, 0.9162, 0.4665], ["O", 0.7655, 0.7618, 0.0544], ["O", 0.1084, 0.1983, 0.9909], ["O", 0.9511, 0.6397, 0.1068], ["O", 0.2145, 0.8658, 0.7325], ["O", 0.2123, 0.9872, 0.201], ["O", 0.7649, 0.6423, 0.8921], ["O", 0.5265, 0.0765, 0.3413], ["O", 0.4202, 0.4243, 0.0731], ["O", 0.4517, 0.2217, 0.1762], ["O", 0.1061, 0.5977, 0.3564], ["Al", 0.0778, 0.5994, 0.874], ["P", 0.3888, 0.6259, 0.2509], ["O", 0.8436, 0.5888, 0.7138], ["O", 0.235, 0.0597, 0.8886], ["O", 0.022, 0.0225, 0.2709], ["N", 0.9037, 0.799, 0.4635], ["P", 0.9606, 0.8304, 0.9102], ["O", 0.8377, 0.6499, 0.3318], ["P", 0.7891, 0.1274, 0.8457], ["Al", 0.6405, 0.8255, 0.4806], ["P", 0.7364, 0.7674, 0.934], ["Al", 0.6979, 0.1633, 0.6234], ["N", 0.8906, 0.3901, 0.6737], ["O", 0.603, 0.5212, 0.0305], ["O", 0.2443, 0.1762, 0.5544], ["O", 0.5931, 0.3141, 0.9119], ["Al", 0.8919, 0.7697, 0.1222], ["O", 0.1702, 0.9947, 0.4072], ["O", 0.7171, 0.8105, 0.3615], ["P", 0.6114, 0.4202, 0.3248], ["P", 0.1064, 0.574, 0.6424], ["O", 0.883, 0.8241, 0.2501]]}, "structure_after_r2scan": {"lattice_angstrom": [[12.37, -0.35, 0.76], [-0.35, 12.546, -0.173], [0.76, -0.173, 11.954]], "sites_fractional": [["Al", 0.1711, 0.1262, 0.4393], ["O", 0.2665, 0.7648, 0.6101], ["O", 0.1097, 0.4998, 0.1577], ["O", 0.7169, 0.4538, 0.3155], ["O", 0.5414, 0.504, 0.4286], ["O", 0.1234, 0.5739, 0.9623], ["Al", 0.2133, 0.7363, 0.2602], ["Al", 0.5546, 0.1841, 0.2792], ["O", 0.9007, 0.1414, 0.3511], ["P", 0.7105, 0.3233, 0.9386], ["O", 0.1075, 0.0968, 0.7441], ["O", 0.1925, 0.2621, 0.4079], ["P", 0.2018, 0.1436, 0.8018], ["O", 0.7047, 0.2857, 0.6717], ["O", 0.1668, 0.8676, 0.2507], ["O", 0.8081, 0.5019, 0.5173], ["O", 0.9649, 0.7246, 0.8642], ["O", 0.7102, 0.0895, 0.7714], ["O", 0.8498, 0.1545, 0.5654], ["O", 0.2528, 0.745, 0.4068], ["P", 0.8492, 0.7679, 0.3671], ["Al", 0.0041, 0.9956, 0.7415], ["O", 0.0682, 0.7155, 0.6264], ["O", 0.9226, 0.9187, 0.6489], ["Al", 0.8261, 0.5192, 0.37], ["P", 0.2014, 0.1128, 0.0358], ["O", 0.5404, 0.4454, 0.2316], ["N", 0.8058, 0.2587, 0.8443], ["O", 0.7347, 0.8686, 0.5903], ["O", 0.3336, 0.5453, 0.2854], ["O", 0.4234, 0.0328, 0.5649], ["O", 0.7644, 0.3099, 0.0504], ["O", 0.0604, 0.2652, 0.2655], ["O", 0.3973, 0.235, 0.5744], ["P", 0.0987, 0.604, 0.0852], ["P", 0.2863, 0.687, 0.5025], ["O", 0.9557, 0.4811, 0.3163], ["O", 0.0883, 0.5439, 0.724], ["O", 0.8721, 0.9793, 0.4653], ["P", 0.5271, 0.4701, 0.1027], ["P", 0.7911, 0.334, 0.7389], ["O", 0.5978, 0.6923, 0.4829], ["P", 0.5392, 0.0332, 0.4841], ["O", 0.9028, 0.0858, 0.7995], ["N", 0.7458, 0.4283, 0.8412], ["O", 0.9619, 0.8326, 0.0438], ["P", 0.1582, 0.7876, 0.6923], ["Al", 0.9879, 0.1495, 0.2104], ["O", 0.0335, 0.1006, 0.4868], ["O", 0.9861, 0.9255, 0.8676], ["Al", 0.3724, 0.2724, 0.1291], ["P", 0.8175, 0.5419, 0.8429], ["P", 0.3476, 0.1287, 0.5969], ["P", 0.1527, 0.9836, 0.2297], ["O", 0.1953, 0.5864, 0.5331], ["P", 0.8779, 0.4926, 0.6102], ["N", 0.3956, 0.6362, 0.5045], ["O", 0.5756, 0.3085, 0.3658], ["P", 0.914, 0.1008, 0.4653], ["P", 0.8586, 0.884, 0.5534], ["P", 0.1645, 0.3129, 0.3031], ["O", 0.1754, 0.6908, 0.1221], ["P", 0.5086, 0.6271, 0.4336], ["O", 0.2576, 0.3245, 0.2116], ["O", 0.1384, 0.4331, 0.3461], ["O", 0.6787, 0.1683, 0.1854], ["O", 0.4793, 0.5861, 0.1187], ["O", 0.3098, 0.1052, 0.7281], ["O", 0.8054, 0.8258, 0.9261], ["N", 0.7601, 0.1071, 0.9819], ["N", 0.6332, 0.0862, 0.5373], ["O", 0.3026, 0.1842, 0.0411], ["O", 0.5081, 0.659, 0.307], ["O", 0.6123, 0.7559, 0.9949], ["O", 0.9941, 0.5426, 0.5522], ["O", 0.2039, 0.2561, 0.8351], ["P", 0.7706, 0.1808, 0.0893], ["O", 0.1651, 0.7288, 0.7981], ["O", 0.3585, 0.7295, 0.205], ["P", 0.075, 0.5152, 0.2894], ["O", 0.9248, 0.5314, 0.885], ["O", 0.8798, 0.1805, 0.1344], ["O", 0.5426, 0.909, 0.4661], ["O", 0.7782, 0.7022, 0.0885], ["O", 0.0941, 0.1567, 0.0796], ["O", 0.9785, 0.6256, 0.1141], ["O", 0.1289, 0.8988, 0.6892], ["O", 0.2143, 0.0073, 0.1056], ["O", 0.7476, 0.632, 0.894], ["O", 0.5186, 0.0787, 0.3705], ["O", 0.4371, 0.3939, 0.072], ["O", 0.4555, 0.2122, 0.2032], ["O", 0.1062, 0.6278, 0.3233], ["Al", 0.0564, 0.6198, 0.8543], ["P", 0.4088, 0.6276, 0.2297], ["O", 0.8368, 0.5742, 0.71], ["O", 0.2034, 0.0676, 0.9121], ["O", 0.0364, 0.0159, 0.2317], ["N", 0.9004, 0.7822, 0.4819], ["P", 0.9349, 0.8292, 0.924], ["O", 0.8215, 0.6491, 0.3369], ["P", 0.7945, 0.1231, 0.8513], ["Al", 0.6479, 0.8317, 0.485], ["P", 0.7255, 0.7323, 0.9857], ["Al", 0.7105, 0.1433, 0.6337], ["N", 0.8939, 0.384, 0.6614], ["O", 0.6349, 0.4777, 0.0362], ["O", 0.2456, 0.094, 0.5413], ["O", 0.5991, 0.2808, 0.9375], ["Al", 0.9028, 0.7384, 0.1395], ["O", 0.2094, 0.0559, 0.3121], ["O", 0.743, 0.8249, 0.3647], ["P", 0.5964, 0.4225, 0.3356], ["P", 0.0885, 0.5941, 0.6129], ["O", 0.9261, 0.8041, 0.2632]]}, "run_times": ["r²SCAN and HSE06 on the channel's crystal in our DFT code (4 atoms): 11 s on 16 vCPUs (Intel Xeon).", "melt, quench and vibrations of the glass with PET-MAD, 6 runs (115 atoms): 2,395 to 2,851 s each on 4 vCPUs (AMD EPYC).", "r²SCAN relaxation of the glass in our DFT code, 5 runs (115 atoms): 349 to 838 s each on 16 vCPUs (Intel Xeon).", "levels of the glass in our DFT code, once with HSE06 and twice with dielectric-dependent PBE0, 5 runs (115 atoms): 348 to 466 s each on 16 vCPUs (Intel Xeon).", "r²SCAN relaxation of the glass in our DFT code, with no result: 1,314 s on 16 vCPUs (Intel Xeon).", "melt and quench of the insulator on the channel with PET-MAD, 10 runs (297 atoms): 1,341 to 1,916 s each on 16 vCPUs (AMD EPYC).", "r²SCAN relaxation of the stack in our DFT code, 10 runs (387 atoms): 606 to 2,445 s each on 16 vCPUs (Intel Xeon)."]}